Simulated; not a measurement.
{"formula": "LiUBr6", "space_group": "C2", "property": "magnetic ordering temperature, exchange couplings and magnons", "method": {"name": "r²SCAN+rVV10 fit to collinear orders' energies, with a classical Monte Carlo", "program": "The DFT code and UppASD 6.0.2", "known_error": "Our tests had too few crystals with such spins to give its error."}, "notes": ["The couplings are from the energies of collinear orders, with the relaxed crystal held. 16 runs were made, in cells of up to 32 atoms. The k-meshes have 12 to 24 points.", "The Curie–Weiss temperature is much rougher than an ordering temperature, and can have the wrong sign where couplings compete.", "With the same couplings, quantum spins S would have mean-field and Curie–Weiss temperatures (S + 1)/S times as large as these classical ones.", "The remaining notes are on the crystal's structure and ground state.", "A partly filled 5f shell has several states in r²SCAN, and a calculation can end in one that is up to 0.1 eV per atom above the lowest, with another gap and another ranking of the magnetic orders.", "The ground state's moments on uranium are the spins alone, without the orbital moments that spin–orbit coupling brings. The real moments on uranium, and their order, may be quite different, or they may vanish.", "r²SCAN puts the filled 5f levels of uranium too high and the empty ones too low, so the real gap may be much wider than r²SCAN's, as it was by 1.5 to 2 eV in our tests of three dioxides.", "With spin–orbit coupling a gap in r²SCAN+rVV10 is usually too narrow, so it needn't be nearer the real one than the gap without.", "r²SCAN+rVV10 can choose the wrong magnetic order, or give one to a crystal that really has none."], "caution": "Some of these results are doubtful; see the notes after them.", "structure": {"cell": {"a": 6.77, "b": 11.609, "c": 6.723, "beta": 110.14}, "sites": [["Li", "2a", 0, 0, 0], ["U", "2b", 0, 0.1581, 0.5], ["Br", "4c", 0.2371, 0.993, 0.7551], ["Br", "4c", 0.2433, 0.319, 0.7506], ["Br", "4c", 0.2477, 0.1538, 0.2618]], "relaxed_in": "r²SCAN+rVV10", "starting_structure": "a calculated one, made by putting other elements into a structure from the Materials Project or the Crystallography Open Database and relaxing it with the learned potential PET-OMat"}, "values": {"neel_temperature_K": null}, "ground_state": {"method": "r²SCAN+rVV10", "program": "dft", "energy_above_hull_meV_per_atom": 16, "magnetic_order": "antiferromagnetic"}, "notes_on_the_results": {"notes": ["Because of the f moments of U, none of the figures below is given as a value.", "They are fitted to E = −Σ J e·e over pairs of unit vectors, so a positive J favours parallel spins. There are 5 couplings, out to 8.6 Å, which take in those of longer bonds. Of the couplings, 1 is too small to tell from none, and taken as none. The fit misses the energies by 0.02 meV per spin, where those energies span 0.75 meV per spin. The spins are U 1.0 μB, by the orders' net moments. Spin–orbit coupling is left out, and the functional describes the f moments of U badly, so what follows may be far from the truth.", "The chief couplings in meV, each with the first atom's number of such neighbours and how their spins lie: U–U −0.05 (2 at 6.72 Å, opposed), −0.03 (4 at 6.72 Å, parallel), −0.18 (2 at 7.73 Å, opposed), −0.07 (4 at 8.64 Å, opposed).", "All of one atom's couplings add up to: U +0.60 meV. In such a sum each counts as positive where it favours this order. In the model, parallel spins lie 0.74 meV per spin above this order, with the structure held.", "In the model this order is stable against every small turn, so no spiral, canting or other order lies lower.", "In a classical Monte Carlo (UppASD) it orders at 1.5 K, against 2.3 K in mean field. The order's stiffness depends on distant couplings, which stand in for all longer ones, so the Monte Carlo's figure is rough. The Curie–Weiss temperature is −3.4 K for these classical spins.", "Magnons, by UppASD's linear spin-wave theory without anisotropy: their band is 1.5 meV wide, and long waves travel at 1.5 km/s in the fastest direction and 0.39 in the slowest. But the long waves depend too much on distant couplings for that to be given as a value.", "The remaining notes are on the crystal's structure and ground state.", "The crystal's relaxation moved far from the starting structure.", "The crystal's strongest bonds, judged by their lengths, formed chains before its relaxation, and now form a three-dimensional network.", "The crystal lies 16 meV per atom above another structure of this formula, one built by analogy with a form of BaUI₆, in space group C2/c."]}, "run_times": {"this_property": ["r²SCAN+rVV10 single point, 14 runs (spin-polarised): from 6 s (16 atoms, 24 k-points) to 19 s (32 atoms, 12 k-points) on 16 vCPUs, summing to 2.5 min.", "r²SCAN+rVV10 single point, 2 runs (16 atoms, 18 k-points, spin-polarised): 18 to 23 s each on 4 vCPUs (AMD EPYC).", "UppASD, classical Heisenberg Monte Carlo temperature scan with the model's ground state and spin waves (2 spins and 12 couplings per cell, supercells of some thousands of spins): 21 s on 16 vCPUs (AMD EPYC).", "Together these used 48 vCPU-minutes."]}}